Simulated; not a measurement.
{"material": "Ta₃B₄ on c-BN(110)", "family": "contacts to nitride semiconductors", "design": {"semiconductor": "c-BN", "face": "(110)", "contact": "Ta3B4"}, "name": "Ta₃B₄ on c-BN(110)", "semiconductor": "c-BN", "semiconductor_face": "(110)", "contact": "Ta3B4", "contact_structure": "relaxed from COD 1511517", "contact_space_group": "Immm", "spin": "none, so any magnetic order is left out", "terminating_element": null, "segregated_element": null, "method": "Periodic cells of alternating semiconductor and contact, each with two interfaces and its own orientation of the contact, which takes the strain. The learned potential PET-MAD chose each cell's endings and arrangement. Our DFT code then relaxed all but the semiconductor's middle in r²SCAN (PAW, 480 eV). A barrier joins r²SCAN's Fermi level to the bulk's HSE06 band edges through the electrostatic potential in that middle, with spin–orbit coupling in the valence edge. It and the interface energy are means of the cell's two interfaces. The interface energy is against the bulk semiconductor and the strained contact, whose strain energy is the learned potential's, at the chemical potentials given, which are in the middle of any range that is left free, and against the pure element for any added atoms. That with no reservoir has each cell at the potentials that favour it least, of those that the two crystals allow. A relaxation has settled once its forces are under 0.12 eV/Å and the next step promises under 0.03 eV, or once they are under 0.35 eV/Å and two steps have gained under 0.03 eV.", "check_against_measurements": {"summary": "This method failed its comparison with measurements on such contacts. Against published electron barriers of 13 contacts on GaN and AlN, it was 1.16 eV off (root mean square), though studies of n-type and p-type layers differ by more than that among themselves. Within one study, the difference between two contacts was 1.00 eV off, which is worse than the 0.42 eV of predicting none. AlGaN₂, BN, most compounds and interface energies are unchecked. That comparison came before the search was made to favour stoichiometric faces, and a rerun of most of its cases was still worse than predicting none. The calculated gaps of GaN and AlN are 3.15 and 5.61 eV, against a measured 3.43 (Liu et al., MRS Proceedings) and 6.02 (Physical Review B 82, 075208, 2010). So these values are this method's, and aren't known to be a real contact's.", "properties": {}}, "notes": ["every interface is clean and at 0 K; the search lets the outer 3 to 4 Å of each crystal mix, which for a reactive metal can take up most or all of the contact, as that may be only 11 Å thick", "the search is short and can miss the lowest arrangement, and the barriers have no image lowering or band bending", "the k-mesh is shifted to leave out the zone's centre, so states at a band's very edge aren't sampled; a negative barrier means that the Fermi level lies in the band, and its size is rough", "VASP supplied the band edges' small steps from the k-mesh to the true extrema, and the spin–orbit shift", "in choosing the cells, any more or less N than a stoichiometric face has was priced at whichever end of the semiconductor's range of chemical potentials favours it least"], "electron_barrier_eV": 2.94, "hole_barrier_eV": 2.84, "hse06_band_gap_eV": 5.78, "interface_energy_J_per_m2": 4.46, "interface_energy_with_no_reservoir_J_per_m2": 5.32, "values_are": "means over the cells", "cells_without_a_result": 0, "barrier_standard_error_eV": 0.19, "barrier_standard_error_is": "from the 0.27 eV by which such a contact's cells usually scatter", "chemical_potentials_against_the_elements_eV": {"B": -0.72, "N": -1.92, "Ta": -0.96}, "cells": [{"contact_face": "(011)", "contact_strains_percent": [5.1, -2.6], "area_angstrom2": 46.2, "formula": "B107N75Ta30", "electron_barrier_eV": 3.0, "hole_barrier_eV": 2.78, "interface_energy_J_per_m2": 4.42, "k_mesh": [4, 4, 1], "largest_force_eV_per_angstrom": 0.179, "relaxation_settled": true, "thickest_mixed_layer_angstrom": 0.0, "contact_atoms": 62, "contact_atoms_over_3.6_angstrom_from_the_semiconductors": 46, "structure_from_the_learned_potential": {"lattice_angstrom": [[-5.11, 3.613, 0.0], [-2.555, -7.227, 0.0], [-1.513, 2.045, 34.59]], "species": ["Ta", "Ta", "B", "B", "B", "B", "B", "B", "B", "B", "Ta", "Ta", "Ta", "Ta", "Ta", "Ta", "N", "N", "N", "B", "B", "N", "B", "B", "B", "N", "B", "N", "B", "N", "N", "B", "N", "B", "N", "B", "N", "N", "B", "B", "B", "B", "N", "N", "B", "N", "N", "B", "B", "N", "N", "B", "N", "B", "B", "N", "N", "N", "N", "N", "N", "B", "B", "B", "B", "B", "N", "N", "N", "N", "N", "B", "B", "B", "B", "B", "N", "N", "N", "N", "N", "B", "B", "B", "B", "B", "N", "N", "N", "N", "N", "B", "B", "B", "B", "B", "N", "N", "N", "N", "N", "B", "B", "B", "B", "B", "N", "N", "N", "N", "N", "B", "B", "B", "B", "B", "N", "N", "B", "B", "N", "B", "B", "N", "N", "B", "B", "N", "N", "N", "B", "N", "B", "N", "B", "B", "N", "B", "B", "B", "B", "N", "N", "N", "N", "B", "B", "N", "N", "B", "N", "B", "N", "B", "B", "N", "N", "B", "B", "B", "N", "B", "N", "N", "N", "B", "Ta", "Ta", "Ta", "Ta", "Ta", "Ta", "B", "B", "B", "B", "B", "B", "B", "B", "Ta", "Ta", "Ta", "Ta", "Ta", "Ta", "B", "B", "B", "B", "B", "B", "B", "B", "Ta", "Ta", "Ta", "Ta", "Ta", "Ta", "B", "B", "B", "B", "B", "B", "B", "B", "Ta", "Ta", "Ta", "Ta"], "cartesian_positions_angstrom": [[-3.369, -5.763, -12.896], [-5.927, -3.952, -12.879], [-2.096, -3.596, -12.239], [-4.652, -1.788, -12.213], [-5.424, -0.043, -12.083], [-2.87, -1.869, -12.073], [-1.912, -0.401, -11.814], [-4.481, 1.448, -11.76], [-5.287, 3.088, -11.629], [-2.716, 1.404, -11.574], [-6.392, -1.639, -10.603], [-3.899, -3.491, -10.595], [-1.284, -2.26, -10.356], [-3.772, -0.35, -10.336], [-1.166, 0.768, -10.041], [-3.84, 2.652, -9.909], [-3.831, -2.754, -8.345], [-6.389, -2.77, -8.358], [-3.849, 0.914, -8.32], [-5.144, 0.069, -8.298], [-2.562, -3.536, -8.28], [-1.293, -2.705, -8.267], [-5.064, -3.574, -8.256], [-2.558, 0.077, -8.2], [-2.571, -7.189, -8.142], [-1.279, 0.873, -8.083], [-3.828, -1.813, -7.082], [-5.116, -0.93, -7.081], [-6.385, -1.827, -7.068], [-2.542, -4.544, -7.06], [-2.564, -0.919, -7.029], [-1.284, -1.807, -7.015], [-5.106, -4.533, -6.999], [-3.829, 1.801, -6.992], [-5.104, 2.68, -6.979], [-3.828, -5.403, -6.944], [-3.83, -2.713, -5.772], [-6.385, -2.712, -5.764], [-5.116, -0.011, -5.749], [-2.543, -3.611, -5.748], [-5.106, -3.609, -5.73], [-2.552, -0.015, -5.713], [-3.829, 0.886, -5.748], [-1.274, -2.708, -5.746], [-2.549, -7.229, -5.701], [-3.829, -6.325, -5.695], [-5.107, -0.904, -4.481], [-3.827, -1.806, -4.471], [-6.381, -1.807, -4.47], [-2.551, -0.908, -4.458], [-2.551, -4.516, -4.475], [-3.833, 1.81, -4.455], [-5.109, -4.516, -4.467], [-1.274, -1.808, -4.456], [-3.829, -5.417, -4.442], [-5.108, 2.709, -4.456], [-3.832, -2.71, -3.194], [-3.832, 0.903, -3.194], [-1.278, -2.71, -3.194], [-3.832, -6.323, -3.194], [-6.387, -2.71, -3.194], [-2.555, 0.0, -3.194], [-5.11, -3.613, -3.194], [0.0, 0.0, -3.194], [-2.555, -3.613, -3.194], [-5.11, 0.0, -3.194], [-2.555, -0.903, -1.916], [-5.11, -4.517, -1.916], [-5.11, 2.71, -1.916], [-2.555, -4.517, -1.916], [-5.11, -0.903, -1.916], [-3.832, -5.42, -1.916], [-3.832, -1.807, -1.916], [-6.387, -1.807, -1.916], [-1.278, -1.807, -1.916], [-3.832, 1.807, -1.916], [-3.832, -6.323, -0.639], [-3.832, -2.71, -0.639], [-6.387, -2.71, -0.639], [-1.278, -2.71, -0.639], [-3.832, 0.903, -0.639], [-2.555, -3.613, -0.639], [-2.555, 0.0, -0.639], [-5.11, 0.0, -0.639], [-2.555, -7.227, -0.639], [-5.11, -3.613, -0.639], [-2.555, -4.517, 0.639], [-2.555, -0.903, 0.639], [-5.11, -0.903, 0.639], [-5.11, 2.71, 0.639], [-5.11, -4.517, 0.639], [-1.278, -1.807, 0.639], [-3.832, -5.42, 0.639], [-3.832, 1.807, 0.639], [-6.387, -1.807, 0.639], [-3.832, -1.807, 0.639], [-1.278, -2.71, 1.916], [-3.832, -6.323, 1.916], [-3.832, 0.903, 1.916], [-6.387, -2.71, 1.916], [-3.832, -2.71, 1.916], [-2.555, -7.227, 1.916], [-2.555, -3.613, 1.916], [-5.11, -3.613, 1.916], [-5.11, 0.0, 1.916], [-2.555, 0.0, 1.916], [-5.11, 2.71, 3.194], [-2.555, -4.517, 3.194], [-5.11, -4.517, 3.194], [-5.11, -0.903, 3.194], [-2.555, -0.903, 3.194], [-6.387, -1.807, 3.194], [-1.278, -1.807, 3.194], [-3.832, -1.807, 3.194], [-3.832, 1.807, 3.194], [-3.832, -5.42, 3.194], [-3.83, 0.9, 4.452], [-3.822, -6.32, 4.471], [-2.546, 0.002, 4.454], [-2.547, -7.228, 4.456], [-6.385, -2.708, 4.465], [-5.105, -0.007, 4.462], [-5.108, -3.614, 4.461], [-3.83, -2.712, 4.473], [-1.274, -2.717, 4.471], [-2.553, -3.618, 4.47], [-3.828, 1.803, 5.711], [-5.107, 2.708, 5.73], [-2.55, -0.915, 5.73], [-5.104, -4.519, 5.739], [-3.828, -5.418, 5.744], [-5.106, -0.913, 5.75], [-1.27, -1.808, 5.732], [-2.555, -4.52, 5.762], [-6.385, -1.809, 5.742], [-3.829, -1.814, 5.747], [-3.834, 0.897, 6.968], [-2.558, -0.008, 6.976], [-2.552, -7.229, 6.988], [-5.109, -0.014, 7.005], [-5.101, -3.612, 7.01], [-6.388, -2.714, 7.025], [-3.83, -6.339, 7.018], [-1.275, -2.726, 7.027], [-3.831, -2.716, 7.039], [-2.556, -3.619, 7.038], [-3.834, 1.83, 8.197], [-5.115, 2.698, 8.257], [-2.559, -0.942, 8.259], [-1.277, -1.814, 8.282], [-5.097, -4.542, 8.29], [-3.827, -5.423, 8.296], [-5.132, -0.935, 8.323], [-6.399, -1.806, 8.327], [-3.847, -1.819, 8.334], [-2.562, -4.532, 8.349], [-3.844, 0.865, 9.327], [-2.582, 0.054, 9.412], [-7.618, -3.571, 9.471], [-5.134, 0.069, 9.479], [-6.368, -2.768, 9.533], [-5.085, -3.567, 9.535], [-1.276, 0.867, 9.588], [-1.289, -2.704, 9.616], [-3.837, -2.694, 9.63], [-2.581, -3.553, 9.652], [-1.293, -0.814, 11.178], [-3.834, 0.987, 11.286], [-3.817, -5.019, 11.589], [-6.383, -3.229, 11.614], [-6.325, -0.058, 11.895], [-3.774, -1.883, 11.936], [-2.356, 0.4, 12.855], [-4.93, 2.246, 12.865], [-0.606, 0.349, 13.026], [-3.161, 2.176, 13.07], [-2.22, -5.359, 13.324], [-4.777, -3.561, 13.333], [-5.552, -1.824, 13.492], [-3.003, -3.621, 13.497], [-1.718, -1.478, 14.149], [-4.269, 0.335, 14.174], [-6.726, -3.732, 14.778], [-4.16, -5.548, 14.755], [-1.542, -4.259, 15.295], [-4.097, -2.456, 15.294], [-5.347, 1.571, 15.928], [-2.79, -0.241, 15.926], [-3.569, 1.488, 16.143], [-1.019, -0.321, 16.139], [-5.174, -4.217, 16.546], [-2.623, -6.019, 16.548], [-5.952, -2.479, 16.757], [-3.396, -4.288, 16.754], [-4.661, -0.285, 17.338], [-2.106, -2.094, 17.34], [-4.577, 2.83, 17.927], [-2.022, 1.018, 17.93], [-1.94, -4.902, 18.516], [-4.494, -3.096, 18.518], [-5.759, 0.906, 19.104], [-3.207, -0.909, 19.098], [-3.982, 0.836, 19.309], [-1.421, -0.977, 19.305], [-5.584, -4.866, 19.715], [-3.023, -6.672, 19.72], [-6.364, -3.14, 19.936], [-3.808, -4.953, 19.932], [-5.066, -0.926, 20.562], [-2.503, -2.736, 20.562], [-4.986, 2.172, 21.098], [-2.431, 0.347, 21.06]]}, "structure_relaxed_in_r2scan": {"lattice_angstrom": [[-5.11, 3.613, 0.0], [-2.555, -7.227, 0.0], [-1.52, 1.757, 34.68]], "species": ["Ta", "Ta", "B", "B", "B", "B", "B", "B", "B", "B", "Ta", "Ta", "Ta", "Ta", "Ta", "Ta", "N", "N", "N", "B", "B", "N", "B", "B", "B", "N", "B", "N", "B", "N", "N", "B", "N", "B", "N", "B", "N", "N", "B", "B", "B", "B", "N", "N", "B", "N", "N", "B", "B", "N", "N", "B", "N", "B", "B", "N", "N", "N", "N", "N", "N", "B", "B", "B", "B", "B", "N", "N", "N", "N", "N", "B", "B", "B", "B", "B", "N", "N", "N", "N", "N", "B", "B", "B", "B", "B", "N", "N", "N", "N", "N", "B", "B", "B", "B", "B", "N", "N", "N", "N", "N", "B", "B", "B", "B", "B", "N", "N", "N", "N", "N", "B", "B", "B", "B", "B", "N", "N", "B", "B", "N", "B", "B", "N", "N", "B", "B", "N", "N", "N", "B", "N", "B", "N", "B", "B", "N", "B", "B", "B", "B", "N", "N", "N", "N", "B", "B", "N", "N", "B", "N", "B", "N", "B", "B", "N", "N", "B", "B", "B", "N", "B", "N", "N", "N", "B", "Ta", "Ta", "Ta", "Ta", "Ta", "Ta", "B", "B", "B", "B", "B", "B", "B", "B", "Ta", "Ta", "Ta", "Ta", "Ta", "Ta", "B", "B", "B", "B", "B", "B", "B", "B", "Ta", "Ta", "Ta", "Ta", "Ta", "Ta", "B", "B", "B", "B", "B", "B", "B", "B", "Ta", "Ta", "Ta", "Ta"], "cartesian_positions_angstrom": [[-3.369, -5.444, -12.953], [-5.92, -3.642, -12.93], [-2.091, -3.293, -12.273], [-4.621, -1.494, -12.261], [-5.44, 0.268, -12.121], [-2.852, -1.554, -12.089], [-1.905, -0.071, -11.831], [-4.495, 1.752, -11.804], [-5.262, 3.467, -11.641], [-2.718, 1.698, -11.628], [-6.422, -1.505, -10.744], [-3.889, -3.252, -10.597], [-1.279, -1.96, -10.364], [-3.783, -0.039, -10.442], [-1.194, 1.113, -10.038], [-3.828, 2.902, -9.943], [-3.811, -2.756, -8.313], [-6.387, -2.768, -8.316], [-3.836, 0.901, -8.34], [-5.152, 0.092, -8.304], [-2.552, -3.544, -8.276], [-1.295, -2.688, -8.283], [-5.045, -3.545, -8.23], [-2.547, 0.061, -8.22], [-2.593, -7.184, -8.154], [-1.288, 0.884, -8.077], [-3.831, -1.797, -7.093], [-5.111, -0.912, -7.089], [-6.384, -1.805, -7.067], [-2.542, -4.526, -7.047], [-2.567, -0.914, -7.036], [-1.288, -1.801, -7.032], [-5.108, -4.517, -7.01], [-3.831, 1.815, -7.028], [-5.112, 2.687, -6.992], [-3.831, -5.385, -6.957], [-3.834, -2.704, -5.766], [-6.389, -2.706, -5.756], [-5.112, 0.0, -5.77], [-2.55, -3.602, -5.756], [-5.11, -3.602, -5.741], [-2.555, 0.001, -5.738], [-3.83, 0.898, -5.759], [-1.277, -2.708, -5.749], [-2.556, -7.224, -5.72], [-3.83, -6.316, -5.701], [-5.11, -0.901, -4.486], [-3.833, -1.807, -4.481], [-6.387, -1.802, -4.477], [-2.555, -0.907, -4.472], [-2.555, -4.512, -4.475], [-3.83, 1.806, -4.469], [-5.11, -4.513, -4.466], [-1.276, -1.809, -4.469], [-3.832, -5.418, -4.453], [-5.105, 2.707, -4.462], [-3.832, -2.71, -3.194], [-3.832, 0.903, -3.194], [-1.278, -2.71, -3.194], [-3.832, -6.323, -3.194], [-6.387, -2.71, -3.194], [-2.555, 0.0, -3.194], [-5.11, -3.613, -3.194], [0.0, 0.0, -3.194], [-2.555, -3.613, -3.194], [-5.11, 0.0, -3.194], [-2.555, -0.903, -1.916], [-5.11, -4.517, -1.916], [-5.11, 2.71, -1.916], [-2.555, -4.517, -1.916], [-5.11, -0.903, -1.916], [-3.832, -5.42, -1.916], [-3.832, -1.807, -1.916], [-6.387, -1.807, -1.916], [-1.278, -1.807, -1.916], [-3.832, 1.807, -1.916], [-3.832, -6.323, -0.639], [-3.832, -2.71, -0.639], [-6.387, -2.71, -0.639], [-1.278, -2.71, -0.639], [-3.832, 0.903, -0.639], [-2.555, -3.613, -0.639], [-2.555, 0.0, -0.639], [-5.11, 0.0, -0.639], [-2.555, -7.227, -0.639], [-5.11, -3.613, -0.639], [-2.555, -4.517, 0.639], [-2.555, -0.903, 0.639], [-5.11, -0.903, 0.639], [-5.11, 2.71, 0.639], [-5.11, -4.517, 0.639], [-1.278, -1.807, 0.639], [-3.832, -5.42, 0.639], [-3.832, 1.807, 0.639], [-6.387, -1.807, 0.639], [-3.832, -1.807, 0.639], [-1.278, -2.71, 1.916], [-3.832, -6.323, 1.916], [-3.832, 0.903, 1.916], [-6.387, -2.71, 1.916], [-3.832, -2.71, 1.916], [-2.555, -7.227, 1.916], [-2.555, -3.613, 1.916], [-5.11, -3.613, 1.916], [-5.11, 0.0, 1.916], [-2.555, 0.0, 1.916], [-5.11, 2.71, 3.194], [-2.555, -4.517, 3.194], [-5.11, -4.517, 3.194], [-5.11, -0.903, 3.194], [-2.555, -0.903, 3.194], [-6.387, -1.807, 3.194], [-1.278, -1.807, 3.194], [-3.832, -1.807, 3.194], [-3.832, 1.807, 3.194], [-3.832, -5.42, 3.194], [-3.829, 0.903, 4.457], [-3.838, -6.32, 4.47], [-2.554, -0.005, 4.467], [-2.56, -7.223, 4.466], [-6.389, -2.71, 4.472], [-5.106, -0.004, 4.47], [-5.109, -3.612, 4.472], [-3.829, -2.713, 4.471], [-1.273, -2.713, 4.472], [-2.551, -3.615, 4.478], [-3.834, 1.808, 5.723], [-5.113, 2.714, 5.738], [-2.552, -0.912, 5.742], [-5.111, -4.513, 5.747], [-3.834, -5.416, 5.754], [-5.109, -0.906, 5.754], [-1.275, -1.811, 5.747], [-2.556, -4.518, 5.764], [-6.388, -1.808, 5.756], [-3.833, -1.814, 5.753], [-3.829, 0.91, 6.975], [-2.558, -0.003, 6.999], [-2.556, -7.216, 7.011], [-5.107, -0.001, 7.021], [-5.107, -3.604, 7.032], [-6.391, -2.705, 7.031], [-3.836, -6.323, 7.03], [-1.274, -2.72, 7.04], [-3.832, -2.714, 7.037], [-2.556, -3.619, 7.058], [-3.828, 1.841, 8.231], [-5.111, 2.707, 8.277], [-2.552, -0.927, 8.28], [-1.275, -1.801, 8.307], [-5.095, -4.523, 8.314], [-3.831, -5.413, 8.326], [-5.123, -0.917, 8.33], [-6.391, -1.799, 8.352], [-3.837, -1.81, 8.336], [-2.558, -4.522, 8.375], [-3.846, 0.879, 9.356], [-2.6, 0.046, 9.434], [-7.611, -3.559, 9.492], [-5.129, 0.07, 9.484], [-6.363, -2.757, 9.552], [-5.083, -3.559, 9.57], [-1.286, 0.86, 9.609], [-1.278, -2.706, 9.638], [-3.834, -2.678, 9.605], [-2.583, -3.526, 9.648], [-1.277, -0.794, 11.2], [-3.846, 1.058, 11.311], [-3.822, -5.006, 11.677], [-6.383, -3.159, 11.668], [-6.321, 0.052, 11.945], [-3.77, -1.826, 11.851], [-2.352, 0.435, 12.881], [-4.918, 2.293, 12.911], [-0.596, 0.388, 13.058], [-3.154, 2.23, 13.103], [-2.201, -5.33, 13.363], [-4.768, -3.519, 13.354], [-5.537, -1.774, 13.524], [-3.008, -3.571, 13.538], [-1.716, -1.442, 14.185], [-4.249, 0.372, 14.214], [-6.728, -3.701, 14.818], [-4.156, -5.507, 14.811], [-1.544, -4.208, 15.344], [-4.094, -2.388, 15.346], [-5.343, 1.59, 15.962], [-2.785, -0.229, 15.958], [-3.569, 1.528, 16.186], [-1.015, -0.286, 16.173], [-5.174, -4.181, 16.582], [-2.625, -5.987, 16.596], [-5.957, -2.424, 16.799], [-3.402, -4.236, 16.803], [-4.654, -0.265, 17.378], [-2.1, -2.08, 17.371], [-4.581, 2.854, 17.961], [-2.018, 1.048, 17.979], [-1.942, -4.854, 18.562], [-4.5, -3.052, 18.56], [-5.749, 0.923, 19.14], [-3.196, -0.886, 19.143], [-3.979, 0.865, 19.357], [-1.416, -0.942, 19.343], [-5.581, -4.845, 19.753], [-3.025, -6.646, 19.765], [-6.365, -3.094, 19.973], [-3.807, -4.908, 19.976], [-5.059, -0.929, 20.607], [-2.498, -2.724, 20.595], [-4.992, 2.195, 21.127], [-2.422, 0.392, 21.116]]}}, {"contact_face": "(001)", "contact_strains_percent": [6.3, 1.2], "area_angstrom2": 55.4, "formula": "B136N96Ta35", "electron_barrier_eV": 2.88, "hole_barrier_eV": 2.9, "interface_energy_J_per_m2": 4.51, "k_mesh": [4, 4, 1], "largest_force_eV_per_angstrom": 0.15, "relaxation_settled": true, "thickest_mixed_layer_angstrom": 0.0, "contact_atoms": 75, "contact_atoms_over_3.6_angstrom_from_the_semiconductors": 55, "structure_from_the_learned_potential": {"lattice_angstrom": [[0.0, 7.227, 0.0], [-7.665, 0.0, 0.0], [-2.669, 0.574, 36.774]], "species": ["Ta", "Ta", "Ta", "Ta", "Ta", "B", "B", "B", "B", "B", "B", "B", "B", "B", "B", "Ta", "Ta", "Ta", "Ta", "Ta", "N", "B", "N", "N", "B", "N", "N", "N", "B", "B", "B", "B", "N", "B", "N", "B", "N", "B", "B", "B", "N", "N", "B", "N", "N", "N", "N", "N", "B", "N", "B", "N", "B", "B", "B", "B", "B", "B", "N", "B", "B", "B", "N", "N", "B", "N", "N", "N", "B", "B", "N", "N", "N", "N", "B", "B", "N", "B", "N", "B", "N", "N", "N", "N", "N", "N", "B", "B", "B", "B", "B", "B", "N", "N", "N", "N", "N", "N", "B", "B", "B", "B", "B", "B", "N", "N", "N", "N", "N", "N", "B", "B", "B", "B", "B", "B", "N", "N", "N", "N", "N", "N", "B", "B", "B", "B", "B", "B", "N", "N", "N", "N", "N", "N", "B", "B", "B", "B", "B", "B", "N", "N", "N", "N", "N", "N", "B", "B", "B", "B", "B", "B", "B", "N", "B", "N", "B", "B", "B", "N", "B", "N", "N", "N", "B", "N", "B", "N", "N", "B", "N", "N", "N", "B", "B", "B", "B", "B", "B", "N", "N", "B", "B", "B", "N", "N", "N", "N", "N", "B", "B", "N", "B", "N", "N", "N", "B", "B", "B", "N", "B", "B", "B", "N", "B", "B", "N", "N", "N", "B", "N", "N", "Ta", "Ta", "Ta", "Ta", "Ta", "B", "B", "B", "B", "B", "B", "B", "B", "B", "B", "Ta", "Ta", "Ta", "Ta", "Ta", "Ta", "Ta", "Ta", "Ta", "Ta", "B", "B", "B", "B", "B", "B", "B", "B", "B", "B", "Ta", "Ta", "Ta", "Ta", "Ta", "B", "B", "B", "B", "B", "B", "B", "B", "B", "B", "Ta", "Ta", "Ta", "Ta", "Ta"], "cartesian_positions_angstrom": [[-3.652, 6.699, -14.074], [-6.738, 5.225, -14.072], [-0.604, 0.918, -14.041], [-5.217, 2.354, -14.039], [-2.11, 3.793, -14.038], [-5.97, 0.17, -13.388], [-1.352, 5.985, -13.367], [-4.421, 4.528, -13.365], [-2.949, 1.633, -13.329], [-7.478, 3.075, -13.25], [-5.179, 5.951, -12.438], [-3.68, 3.103, -12.39], [-2.157, 0.24, -12.358], [-6.733, 1.583, -12.341], [-0.591, 4.53, -12.34], [-7.444, 6.614, -11.609], [-2.884, 5.338, -11.601], [-1.472, 2.41, -11.524], [-4.552, 0.852, -11.508], [-5.845, 3.84, -11.494], [-5.139, 2.619, -9.686], [-6.356, 5.504, -9.599], [-7.668, 2.645, -9.591], [-5.104, 6.404, -9.55], [-3.778, 1.852, -9.532], [-2.576, 6.216, -9.538], [-2.5, 2.656, -9.532], [-0.023, 6.304, -9.526], [-3.89, 5.502, -9.483], [-6.397, 1.908, -9.395], [-1.299, 5.542, -9.408], [-1.259, 1.866, -9.346], [-6.373, 4.498, -8.333], [-7.656, 3.622, -8.313], [-1.273, 4.488, -8.319], [-2.569, -0.013, -8.308], [-3.858, 4.477, -8.315], [-2.557, 3.611, -8.312], [-5.103, 0.002, -8.292], [-5.112, 3.615, -8.294], [-6.393, 0.888, -8.294], [-3.824, 0.895, -8.292], [-7.66, -0.015, -8.275], [-1.274, 0.852, -8.262], [-5.117, 2.703, -7.03], [-2.565, 6.297, -7.022], [-0.008, 2.702, -7.02], [-5.108, 6.31, -7.013], [-6.378, 5.406, -7.01], [-2.55, 2.705, -7.013], [-3.828, 1.8, -7.006], [-7.658, 6.302, -7.006], [-3.843, 5.393, -7.003], [-6.394, 1.812, -6.99], [-1.275, 5.41, -6.993], [-1.281, 1.795, -6.976], [-5.106, -0.011, -5.732], [-5.109, 3.613, -5.727], [-6.383, 4.511, -5.743], [-7.66, 3.615, -5.734], [-2.556, 3.613, -5.726], [-2.554, -0.003, -5.732], [-6.384, 0.898, -5.742], [-1.276, 4.508, -5.746], [-7.664, -0.005, -5.724], [-3.833, 0.896, -5.744], [-3.836, 4.506, -5.742], [-1.278, 0.901, -5.73], [-6.383, 1.811, -4.455], [-6.383, 5.42, -4.457], [-2.556, 6.322, -4.469], [-5.109, 6.324, -4.462], [-5.109, 2.71, -4.468], [-2.553, 2.707, -4.465], [-3.831, 1.808, -4.461], [-1.274, 5.418, -4.459], [-7.66, 6.323, -4.461], [-3.832, 5.415, -4.458], [-7.661, 2.713, -4.469], [-1.273, 1.81, -4.451], [-1.278, 4.517, -3.194], [-1.278, 0.903, -3.194], [-6.387, 4.517, -3.194], [-6.387, 0.903, -3.194], [-3.832, 4.517, -3.194], [-3.832, 0.903, -3.194], [0.0, 0.0, -3.194], [0.0, 3.613, -3.194], [-5.11, 0.0, -3.194], [-5.11, 3.613, -3.194], [-2.555, 0.0, -3.194], [-2.555, 3.613, -3.194], [0.0, 6.323, -1.916], [0.0, 2.71, -1.916], [-5.11, 6.323, -1.916], [-5.11, 2.71, -1.916], [-2.555, 6.323, -1.916], [-2.555, 2.71, -1.916], [-6.387, 1.807, -1.916], [-6.387, 5.42, -1.916], [-3.832, 1.807, -1.916], [-3.832, 5.42, -1.916], [-1.278, 1.807, -1.916], [-1.278, 5.42, -1.916], [-6.387, 0.903, -0.639], [-6.387, 4.517, -0.639], [-3.832, 0.903, -0.639], [-3.832, 4.517, -0.639], [-1.278, 0.903, -0.639], [-1.278, 4.517, -0.639], [-5.11, 3.613, -0.639], [-5.11, 7.227, -0.639], [-2.555, 3.613, -0.639], [-2.555, 7.227, -0.639], [0.0, 3.613, -0.639], [0.0, 7.227, -0.639], [-5.11, 2.71, 0.639], [-5.11, 6.323, 0.639], [-2.555, 2.71, 0.639], [-2.555, 6.323, 0.639], [-7.665, 2.71, 0.639], [-7.665, 6.323, 0.639], [-3.832, 5.42, 0.639], [-3.832, 1.807, 0.639], [-1.278, 5.42, 0.639], [-1.278, 1.807, 0.639], [-6.387, 5.42, 0.639], [-6.387, 1.807, 0.639], [-3.832, 4.517, 1.916], [-3.832, 0.903, 1.916], [-1.278, 4.517, 1.916], [-1.278, 0.903, 1.916], [-6.387, 4.517, 1.916], [-6.387, 0.903, 1.916], [-2.555, 0.0, 1.916], [-2.555, 3.613, 1.916], [0.0, 0.0, 1.916], [0.0, 3.613, 1.916], [-5.11, 0.0, 1.916], [-5.11, 3.613, 1.916], [-2.555, 6.323, 3.194], [-2.555, 2.71, 3.194], [0.0, 6.323, 3.194], [0.0, 2.71, 3.194], [-5.11, 6.323, 3.194], [-5.11, 2.71, 3.194], [-1.278, 1.807, 3.194], [-1.278, 5.42, 3.194], [-6.387, 1.807, 3.194], [-6.387, 5.42, 3.194], [-3.832, 1.807, 3.194], [-3.832, 5.42, 3.194], [-7.666, 0.0, 4.451], [-3.832, 0.901, 4.464], [-7.669, 3.608, 4.458], [-1.281, 4.515, 4.463], [-2.558, -0.002, 4.454], [-2.558, 3.608, 4.464], [-5.107, 3.616, 4.458], [-6.394, 4.515, 4.465], [-5.107, -0.001, 4.458], [-6.389, 0.899, 4.464], [-3.829, 4.52, 4.464], [-1.28, 0.902, 4.47], [-1.279, 5.418, 5.724], [-2.557, 6.315, 5.732], [-6.384, 1.805, 5.724], [-7.669, 6.321, 5.738], [-5.106, 2.698, 5.736], [-6.384, 5.42, 5.73], [-2.555, 2.701, 5.749], [-7.667, 2.699, 5.742], [-5.107, 6.317, 5.741], [-3.826, 1.802, 5.732], [-1.281, 1.81, 5.732], [-3.834, 5.415, 5.732], [-7.668, 0.01, 6.975], [-2.554, -0.006, 6.976], [-5.109, 3.604, 6.987], [-6.386, 0.895, 7.012], [-1.276, 4.504, 7.002], [-7.661, 3.608, 7.0], [-5.1, -0.005, 7.003], [-2.551, 3.601, 7.006], [-6.386, 4.507, 7.01], [-3.824, 0.895, 7.021], [-3.83, 4.499, 7.02], [-1.284, 0.907, 7.025], [-2.562, 6.288, 8.259], [-6.389, 1.808, 8.277], [-1.275, 5.413, 8.276], [-7.66, 6.3, 8.292], [-6.372, 5.416, 8.289], [-5.12, 2.676, 8.294], [-5.095, 6.313, 8.284], [-7.66, 2.694, 8.302], [-3.844, 5.417, 8.289], [-3.817, 1.81, 8.309], [-1.278, 1.832, 8.311], [-2.551, 2.704, 8.327], [-7.657, 0.128, 9.32], [-2.535, 0.069, 9.357], [-5.135, 3.701, 9.433], [-1.274, 4.503, 9.504], [-2.563, 3.712, 9.541], [-7.643, 3.658, 9.539], [-6.37, 4.535, 9.552], [-6.401, 0.852, 9.561], [-3.885, 4.468, 9.564], [-5.082, 0.029, 9.558], [-3.794, 0.891, 9.592], [-1.24, 0.835, 9.596], [-5.415, 5.644, 11.422], [-3.931, 2.963, 11.454], [-7.259, 1.614, 11.459], [-1.023, 4.312, 11.568], [-2.612, 0.204, 11.566], [-0.193, 6.529, 12.255], [-4.823, 0.741, 12.359], [-6.308, 3.613, 12.36], [-3.262, 5.149, 12.376], [-1.747, 2.241, 12.415], [-7.081, 5.096, 13.251], [-5.57, 2.194, 13.262], [-0.963, 0.772, 13.311], [-4.052, 6.535, 13.343], [-2.519, 3.663, 13.355], [-6.344, 0.028, 13.967], [-1.716, 5.832, 14.023], [-4.806, 4.363, 14.028], [-3.28, 1.481, 14.042], [-0.177, 2.931, 14.056], [-2.5, 3.658, 15.845], [-4.04, 6.544, 15.833], [-7.101, 5.1, 15.825], [-5.574, 2.203, 15.834], [-0.967, 0.763, 15.832], [-3.27, 1.484, 16.53], [-4.804, 4.374, 16.526], [-0.203, 2.93, 16.534], [-6.336, 0.038, 16.512], [-1.737, 5.822, 16.526], [-4.038, 2.928, 17.492], [-5.572, 5.82, 17.489], [-0.968, 4.377, 17.494], [-7.103, 1.482, 17.492], [-2.504, 0.039, 17.491], [-6.332, 3.651, 18.369], [-0.198, 6.541, 18.369], [-3.27, 5.096, 18.372], [-1.734, 2.205, 18.372], [-4.803, 0.76, 18.37], [-4.036, 2.93, 19.251], [-5.569, 5.819, 19.248], [-0.972, 4.373, 19.251], [-7.101, 1.484, 19.251], [-2.504, 0.038, 19.249], [-4.802, 4.374, 20.22], [-6.335, 0.038, 20.213], [-1.737, 5.818, 20.212], [-0.204, 2.927, 20.222], [-3.271, 1.482, 20.221], [-5.569, 2.213, 20.909], [-7.1, 5.095, 20.904], [-2.504, 3.648, 20.914], [-0.974, 0.76, 20.906], [-4.034, 6.544, 20.908]]}, "structure_relaxed_in_r2scan": {"lattice_angstrom": [[0.0, 7.227, 0.0], [-7.665, 0.0, 0.0], [-2.556, 0.773, 36.762]], "species": ["Ta", "Ta", "Ta", "Ta", "Ta", "B", "B", "B", "B", "B", "B", "B", "B", "B", "B", "Ta", "Ta", "Ta", "Ta", "Ta", "N", "B", "N", "N", "B", "N", "N", "N", "B", "B", "B", "B", "N", "B", "N", "B", "N", "B", "B", "B", "N", "N", "B", "N", "N", "N", "N", "N", "B", "N", "B", "N", "B", "B", "B", "B", "B", "B", "N", "B", "B", "B", "N", "N", "B", "N", "N", "N", "B", "B", "N", "N", "N", "N", "B", "B", "N", "B", "N", "B", "N", "N", "N", "N", "N", "N", "B", "B", "B", "B", "B", "B", "N", "N", "N", "N", "N", "N", "B", "B", "B", "B", "B", "B", "N", "N", "N", "N", "N", "N", "B", "B", "B", "B", "B", "B", "N", "N", "N", "N", "N", "N", "B", "B", "B", "B", "B", "B", "N", "N", "N", "N", "N", "N", "B", "B", "B", "B", "B", "B", "N", "N", "N", "N", "N", "N", "B", "B", "B", "B", "B", "B", "B", "N", "B", "N", "B", "B", "B", "N", "B", "N", "N", "N", "B", "N", "B", "N", "N", "B", "N", "N", "N", "B", "B", "B", "B", "B", "B", "N", "N", "B", "B", "B", "N", "N", "N", "N", "N", "B", "B", "N", "B", "N", "N", "N", "B", "B", "B", "N", "B", "B", "B", "N", "B", "B", "N", "N", "N", "B", "N", "N", "Ta", "Ta", "Ta", "Ta", "Ta", "B", "B", "B", "B", "B", "B", "B", "B", "B", "B", "Ta", "Ta", "Ta", "Ta", "Ta", "Ta", "Ta", "Ta", "Ta", "Ta", "B", "B", "B", "B", "B", "B", "B", "B", "B", "B", "Ta", "Ta", "Ta", "Ta", "Ta", "B", "B", "B", "B", "B", "B", "B", "B", "B", "B", "Ta", "Ta", "Ta", "Ta", "Ta"], "cartesian_positions_angstrom": [[-3.822, 6.511, -14.032], [-6.861, 5.062, -14.052], [-0.753, 0.735, -14.044], [-5.382, 2.187, -14.009], [-2.278, 3.611, -14.034], [-6.124, -0.008, -13.335], [-1.506, 5.81, -13.342], [-4.569, 4.361, -13.297], [-3.103, 1.443, -13.335], [-7.641, 2.89, -13.25], [-5.347, 5.788, -12.361], [-3.853, 2.933, -12.353], [-2.294, 0.04, -12.371], [-6.892, 1.421, -12.307], [-0.715, 4.35, -12.345], [-7.633, 6.469, -11.594], [-2.94, 5.098, -11.533], [-1.657, 2.217, -11.581], [-4.647, 0.724, -11.473], [-6.076, 3.668, -11.456], [-5.135, 2.605, -9.675], [-6.371, 5.496, -9.612], [-7.616, 2.682, -9.577], [-5.12, 6.418, -9.55], [-3.75, 1.836, -9.595], [-2.592, 6.189, -9.561], [-2.504, 2.715, -9.562], [-0.022, 6.316, -9.508], [-3.916, 5.526, -9.466], [-6.388, 1.921, -9.359], [-1.297, 5.54, -9.415], [-1.23, 1.846, -9.45], [-6.372, 4.514, -8.325], [-7.646, 3.632, -8.334], [-1.264, 4.501, -8.314], [-2.566, -0.003, -8.327], [-3.867, 4.485, -8.314], [-2.547, 3.622, -8.34], [-5.1, 0.024, -8.306], [-5.116, 3.62, -8.298], [-6.394, 0.899, -8.28], [-3.81, 0.909, -8.308], [-7.669, 0.006, -8.291], [-1.275, 0.88, -8.292], [-5.111, 2.703, -7.032], [-2.558, 6.311, -7.031], [-0.0, 2.714, -7.023], [-5.106, 6.329, -7.015], [-6.379, 5.424, -7.029], [-2.554, 2.716, -7.027], [-3.819, 1.806, -7.031], [-7.661, 6.32, -7.013], [-3.844, 5.414, -7.018], [-6.393, 1.816, -6.994], [-1.272, 5.421, -7.012], [-1.282, 1.81, -7.013], [-5.107, 0.0, -5.747], [-5.107, 3.609, -5.745], [-6.381, 4.513, -5.749], [-7.662, 3.616, -5.75], [-2.558, 3.61, -5.751], [-2.554, -0.004, -5.749], [-6.39, 0.902, -5.739], [-1.279, 4.512, -5.748], [-7.665, -0.005, -5.741], [-3.827, 0.9, -5.748], [-3.835, 4.513, -5.745], [-1.277, 0.902, -5.743], [-6.389, 1.806, -4.467], [-6.386, 5.42, -4.471], [-2.553, 6.32, -4.47], [-5.109, 6.325, -4.468], [-5.109, 2.706, -4.468], [-2.553, 2.71, -4.469], [-3.829, 1.805, -4.473], [-1.276, 5.417, -4.471], [-7.665, 6.322, -4.465], [-3.833, 5.42, -4.469], [-7.664, 2.713, -4.47], [-1.276, 1.807, -4.468], [-1.278, 4.517, -3.194], [-1.278, 0.903, -3.194], [-6.387, 4.517, -3.194], [-6.387, 0.903, -3.194], [-3.832, 4.517, -3.194], [-3.832, 0.903, -3.194], [0.0, 0.0, -3.194], [0.0, 3.613, -3.194], [-5.11, 0.0, -3.194], [-5.11, 3.613, -3.194], [-2.555, 0.0, -3.194], [-2.555, 3.613, -3.194], [0.0, 6.323, -1.916], [0.0, 2.71, -1.916], [-5.11, 6.323, -1.916], [-5.11, 2.71, -1.916], [-2.555, 6.323, -1.916], [-2.555, 2.71, -1.916], [-6.387, 1.807, -1.916], [-6.387, 5.42, -1.916], [-3.832, 1.807, -1.916], [-3.832, 5.42, -1.916], [-1.278, 1.807, -1.916], [-1.278, 5.42, -1.916], [-6.387, 0.903, -0.639], [-6.387, 4.517, -0.639], [-3.832, 0.903, -0.639], [-3.832, 4.517, -0.639], [-1.278, 0.903, -0.639], [-1.278, 4.517, -0.639], [-5.11, 3.613, -0.639], [-5.11, 7.227, -0.639], [-2.555, 3.613, -0.639], [-2.555, 7.227, -0.639], [0.0, 3.613, -0.639], [0.0, 7.227, -0.639], [-5.11, 2.71, 0.639], [-5.11, 6.323, 0.639], [-2.555, 2.71, 0.639], [-2.555, 6.323, 0.639], [-7.665, 2.71, 0.639], [-7.665, 6.323, 0.639], [-3.832, 5.42, 0.639], [-3.832, 1.807, 0.639], [-1.278, 5.42, 0.639], [-1.278, 1.807, 0.639], [-6.387, 5.42, 0.639], [-6.387, 1.807, 0.639], [-3.832, 4.517, 1.916], [-3.832, 0.903, 1.916], [-1.278, 4.517, 1.916], [-1.278, 0.903, 1.916], [-6.387, 4.517, 1.916], [-6.387, 0.903, 1.916], [-2.555, 0.0, 1.916], [-2.555, 3.613, 1.916], [0.0, 0.0, 1.916], [0.0, 3.613, 1.916], [-5.11, 0.0, 1.916], [-5.11, 3.613, 1.916], [-2.555, 6.323, 3.194], [-2.555, 2.71, 3.194], [0.0, 6.323, 3.194], [0.0, 2.71, 3.194], [-5.11, 6.323, 3.194], [-5.11, 2.71, 3.194], [-1.278, 1.807, 3.194], [-1.278, 5.42, 3.194], [-6.387, 1.807, 3.194], [-6.387, 5.42, 3.194], [-3.832, 1.807, 3.194], [-3.832, 5.42, 3.194], [-7.663, 0.002, 4.465], [-3.83, 0.903, 4.472], [-7.666, 3.613, 4.471], [-1.279, 4.517, 4.468], [-2.556, -0.002, 4.47], [-2.556, 3.614, 4.471], [-5.108, 3.612, 4.468], [-6.386, 4.514, 4.464], [-5.107, -0.001, 4.472], [-6.385, 0.904, 4.467], [-3.833, 4.517, 4.472], [-1.278, 0.901, 4.468], [-1.274, 5.417, 5.744], [-2.554, 6.319, 5.745], [-6.388, 1.805, 5.744], [-7.662, 6.324, 5.74], [-5.11, 2.707, 5.743], [-6.383, 5.416, 5.741], [-2.554, 2.71, 5.75], [-7.666, 2.708, 5.747], [-5.108, 6.322, 5.747], [-3.83, 1.807, 5.754], [-1.279, 1.807, 5.748], [-3.834, 5.42, 5.751], [-7.666, 0.012, 6.991], [-2.561, 0.002, 7.01], [-5.111, 3.612, 7.008], [-6.39, 0.901, 7.014], [-1.277, 4.517, 7.017], [-7.662, 3.619, 7.022], [-5.102, 0.004, 7.031], [-2.55, 3.612, 7.03], [-6.381, 4.519, 7.012], [-3.828, 0.907, 7.033], [-3.832, 4.51, 7.037], [-1.28, 0.907, 7.027], [-2.563, 6.296, 8.292], [-6.391, 1.814, 8.297], [-1.278, 5.424, 8.304], [-7.658, 6.306, 8.29], [-6.369, 5.433, 8.306], [-5.127, 2.686, 8.297], [-5.1, 6.332, 8.305], [-7.658, 2.708, 8.309], [-3.856, 5.431, 8.317], [-3.818, 1.813, 8.352], [-1.271, 1.832, 8.34], [-2.549, 2.706, 8.332], [-7.656, 0.126, 9.326], [-2.529, 0.049, 9.427], [-5.171, 3.713, 9.416], [-1.279, 4.512, 9.514], [-2.564, 3.714, 9.526], [-7.644, 3.669, 9.545], [-6.383, 4.554, 9.55], [-6.414, 0.88, 9.547], [-3.9, 4.415, 9.599], [-5.095, 0.023, 9.64], [-3.798, 0.926, 9.62], [-1.234, 0.84, 9.573], [-5.476, 5.722, 11.482], [-3.958, 2.971, 11.457], [-7.203, 1.596, 11.465], [-1.022, 4.327, 11.577], [-2.692, 0.208, 11.609], [-0.221, 6.55, 12.263], [-4.881, 0.786, 12.348], [-6.367, 3.63, 12.326], [-3.301, 5.181, 12.365], [-1.754, 2.244, 12.376], [-7.128, 5.103, 13.268], [-5.606, 2.218, 13.286], [-0.986, 0.771, 13.276], [-4.092, 6.561, 13.363], [-2.552, 3.688, 13.331], [-6.388, 0.059, 13.986], [-1.754, 5.849, 14.018], [-4.836, 4.392, 14.01], [-3.323, 1.495, 14.04], [-0.21, 2.946, 14.053], [-2.54, 3.669, 15.848], [-4.082, 6.561, 15.851], [-7.128, 5.118, 15.838], [-5.606, 2.223, 15.843], [-1.003, 0.779, 15.836], [-3.298, 1.496, 16.522], [-4.838, 4.391, 16.518], [-0.238, 2.95, 16.53], [-6.37, 0.058, 16.51], [-1.773, 5.84, 16.513], [-4.067, 2.945, 17.494], [-5.606, 5.838, 17.492], [-1.005, 4.401, 17.491], [-7.145, 1.504, 17.494], [-2.539, 0.056, 17.49], [-6.372, 3.673, 18.379], [-0.232, 6.558, 18.366], [-3.31, 5.117, 18.379], [-1.772, 2.224, 18.376], [-4.851, 0.786, 18.374], [-4.071, 2.945, 19.263], [-5.606, 5.838, 19.259], [-1.012, 4.4, 19.26], [-7.139, 1.506, 19.26], [-2.538, 0.063, 19.26], [-4.836, 4.392, 20.234], [-6.374, 0.058, 20.228], [-1.772, 5.846, 20.226], [-0.247, 2.952, 20.241], [-3.31, 1.504, 20.232], [-5.62, 2.227, 20.909], [-7.138, 5.123, 20.908], [-2.536, 3.674, 20.916], [-1.005, 0.784, 20.91], [-4.072, 6.562, 20.912]]}}], "notes_on_the_results": {"notes": ["the search could add or remove atoms at the chemical potentials given, as if from a reservoir, and the interface energy includes what that gained; had the two crystals been their only source, with pure elements left over, the same cells would give 5.32 J/m², or less if those elements reacted in turn"]}, "run_times": ["structure search with the learned potential PET-MAD, 4 runs (212 to 282 atoms): 945 to 1,564 s each on 16 vCPUs (AMD EPYC, Intel Xeon).", "r²SCAN relaxation in our DFT code, 2 runs (212 to 267 atoms): 642 to 650 s each on 16 vCPUs (Intel Xeon).", "r²SCAN single point in our DFT code (212 atoms): 616 s on 16 vCPUs (Intel Xeon).", "r²SCAN single point in our DFT code (267 atoms): 231 s on 16 vCPUs (Intel Xeon)."]}